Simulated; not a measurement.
{"formula": "CuMnF6", "space_group": "P-1", "property": "magnetic ground state among collinear orders", "method": {"name": "r²SCAN+U (U = 3 eV on Cu and 1.7 eV on Mn)", "program": "dft", "known_error": "On oxides and halides with a U in our tests, it told rightly whether a magnet has a net moment or is an antiferromagnet in 158 of 184, missed measured ordered moments by 0.3 μB on average, and gave an order to 10 of 11 that really have none. Its competing phases and elements may have used one too. Put on one zero, their energies agreed within 0.13 meV per atom in nine of ten, but about one magnetic run in fifty ended in another state."}, "notes": ["The moments are spins alone, and a site's is that within a sphere whose radius is about 0.4 of its atom's shortest bond.", "A label such as F1 counts that element's sites, in the structure's order.", "In our tests on five chlorides and bromides, the gap in r²SCAN with a U was up to 1.5 eV too narrow. We have tested no fluoride, whose gap may be several eV too narrow.", "Where Cu is beyond divalent, the gap and the moments can be false: r²SCAN with a U gave both to LaCuO₃, whose films are paramagnetic metals (Wang et al., arXiv:2504.07369, 2025).", "With a U, an order of the d orbitals can distort a crystal far more than it really does."], "caution": "Some of these results are doubtful; see the notes after them.", "structure": {"cell": {"a": 4.865, "b": 4.902, "c": 5.193, "alpha": 91.98, "beta": 116.09, "gamma": 119.06}, "sites": [["Cu", "1a", 0, 0, 0], ["Mn", "1g", 0, 0.5, 0.5], ["F", "2i", 0.1294, 0.8732, 0.7444], ["F", "2i", 0.1354, 0.7313, 0.2671], ["F", "2i", 0.4622, 0.6007, 0.7344]], "relaxed_in": "r²SCAN+U (U = 3 eV on Cu and 1.7 eV on Mn)", "starting_structure": "a calculated one from the Alexandria database"}, "values": {"magnetic_order": "antiferromagnetic", "kind_of_order_is_decided_in_this_method": true, "net_moment_μB_per_formula_unit": 0.0, "site_moments_μB": {"Cu": [0.84, -0.84], "Mn": [2.51, -2.51], "F1": [0.05, -0.05]}, "list_of_orders": [{"order": "the ground state's order (spins opposed in none of the Cu–Mn pairs at 3.51 Å, all at 3.64 Å and all of the Cu–Cu pairs at 4.87 Å)", "energy_meV_per_magnetic_atom": -3.2}, {"order": "Cu opposed to Mn (spins opposed in all of the Cu–Mn pairs at 3.51 Å, all at 3.64 Å and none of the Cu–Cu pairs at 4.87 Å)", "energy_meV_per_magnetic_atom": -1.7}, {"order": "spins opposed in none of the Cu–Mn pairs at 3.51 Å, half at 3.64 Å and all of the Cu–Cu pairs at 4.87 Å", "energy_meV_per_magnetic_atom": -1.4}, {"order": "parallel spins", "energy_meV_per_magnetic_atom": 0}]}, "ground_state": {"method": "r²SCAN+U", "program": "dft", "energy_above_hull_meV_per_atom": 0}, "notes_on_the_results": {"notes": ["By their coarse meshes of k-points, the list's energies can be several meV off.", "The crystal's relaxation began in space group R-3 with 8 atoms in the primitive cell, and didn't keep that symmetry.", "Spins are parallel out to 3.51 Å, and opposed in all of the Cu–Mn pairs at 3.64 Å and in all of the Cu–Cu pairs at 4.87 Å. The spins form alternating (1 −1 1) layers, 2.7 Å apart. The pairs that F bridges at over 140° are Cu–F–Mn at 3.64 Å (141°), all opposed.", "This is the lowest state found from 19 collinear starts. The list's distances and energies, per Cu or Mn atom, are from rougher runs with fewer k-points, on the structure relaxed from parallel spins. With the full k-points, and relaxed only where that promised a gain, this state lies 3.2 meV per Cu or Mn atom below parallel spins. Relaxing this order promised next to no gain, so its structure is the one to which the parallel start relaxed. In rougher runs, whose k-points may differ, another magnetic order has nearly the lowest one's energy, and a gap in r²SCAN+U that is about 0.4 eV narrower. The list leaves out further states, from −1.0 up.", "The electrons with a U may settle in several states, and this is the lowest that a search found in this cell. The orbitals with a U have less symmetry than the starting structure, and the atoms were free to follow. A run that starts from free atoms' orbitals, with high parallel spins, ends instead in a metal. That lies 64 meV per atom above the lowest state that a search of the orbitals finds, with both on a starting guess that a learned potential had relaxed and DFT hadn't."]}}